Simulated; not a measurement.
{"formula": "GeO2", "space_group": "Pbcn", "property": "point defect", "of": {"defect": "interstitial Ge"}, "method": {"name": "HSE06 supercell at one k-point, with the atoms held where r²SCAN left them after a search in PBEsol, and corrected for its size", "program": "VASP 6.6.1, with our DFT code for the band gap and the permittivities, and pydefect 0.10.1 for the correction", "known_error": "This sort of defect wasn't checked systematically, but donors' levels deeper than 0.1 eV were 0.3 eV from measured ones on average, and anion vacancies' 0.5 eV."}, "notes": ["Charges from +4 to 0 were calculated, in a supercell of 96 atoms whose images lie 10.1 Å apart. There, at one mean-value k-point, away from Γ, VASP relaxed 22 defect structures with PBEsol, and then, with r²SCAN, the best at each charge that the defect held. A relaxation stops, often at its first step in the second functional, once it is predicted to gain under 4 meV more in the first or 8 meV in the second, and that gain is counted. One that runs out of steps may have up to 50 meV left. The size correction (after Kumagai and Oba) uses a static permittivity of 12.0 to 13.7 by axis.", "Each charge's spin was chosen in PBEsol, at a k-point that splits degenerate levels, so a higher one may be the true one. Only the nearest neighbours are listed, so longer bonds may be left out.", "The remaining notes are on the crystal's structure and ground state.", "The gap in r²SCAN is typically 20 to 30% too narrow, by our tests."], "caution": "Some of these results are doubtful; see the notes after them.", "structure": {"cell": {"a": 4.31, "b": 5.326, "c": 4.771}, "sites": [["Ge", "4c", 0, 0.1578, 0.25], ["O", "8d", 0.2319, 0.1133, 0.5794]], "relaxed_in": "r²SCAN", "starting_structure": "a calculated one from the Materials Project"}, "values": {"host_band_gap_eV": 3.98, "stable_charges": [4, 3, 2, 1, 0], "further_charges_may_be_stable": true, "transition_levels": [{"charges": "+4/+3", "above_valence_band_eV": 3.29, "below_conduction_band_eV": 0.69}, {"charges": "+3/+2", "above_valence_band_eV": null, "below_conduction_band_eV": null}, {"charges": "+2/+1", "above_valence_band_eV": null, "below_conduction_band_eV": null}, {"charges": "+1/0", "above_valence_band_eV": 3.96, "below_conduction_band_eV": 0.02, "kind": "shallow donor"}]}, "ground_state": {"method": "r²SCAN", "program": "our DFT code", "energy_above_hull_meV_per_atom": 36, "magnetic_order": "none"}, "notes_on_the_results": {"notes": ["VASP then ran HSE06 on three of the defect's structures and on the perfect cell, with the atoms held. Those are the states that were stable in r²SCAN or might become so, and the hybrid hasn't tested any other charge. The valence-band top is the perfect cell's highest level, moved by r²SCAN's step from its k-point to the true top, and the gap of 4.0 eV is HSE06's by our DFT code.", "A carrier that is widely spread in r²SCAN isn't shown to be localised in the hybrid. In so small a cell its exchange with itself and the size correction then make its level too deep, so that isn't settled.", "As the Fermi level rises through the gap, the defect's charge goes from +4 to +3, then +2, then +1, then 0. (+4/+3) lies 3.29 eV above the valence-band top and 0.69 eV below the conduction-band bottom. (+3/+2) isn't settled, and came out 3.56 eV above the valence-band top and 0.42 eV below the conduction-band bottom. (+2/+1) is shallow: no deeper state of its electron was found, and a hydrogen-like model with a calculated band mass of 0.25 free-electron masses binds it by roughly 0.08 eV. (+1/0) is shallow: no deeper state of its electron was found, and a hydrogen-like model with a calculated band mass of 0.25 free-electron masses binds it by roughly 0.02 eV. No negative state was found to be stable in the gap.", "Counting from the valence-band top, the study from r²SCAN's energies, in the same gap, has (+4/+3) at 2.81 eV; (+3/+2) not settled; (+2/+1) not settled; (+1/0) not settled. That study's energy at a charge of +3 isn't plain r²SCAN's, whose self-interaction tends to spread a carrier. The trapped electron's energy is taken from its orbital, as calculated in the same structure without that carrier. Not all of that study's levels are settled.", "At a charge of +2, it has 6 O at 1.88 to 2.07 Å. At a charge of +3, with one unpaired electron and 41% of the atoms' spin on one Ge, it has 6 O at 1.82 to 1.95 Å. At a charge of +4, it has 6 O at 1.83 to 1.87 Å.", "With self-interaction taken out, the study in r²SCAN traps an electron 1.17 eV from the conduction-band bottom, at a charge of +3. Methods can differ by half an eV or more on such a carrier, even on one structure.", "No run was made at a negative charge, since the search stops where PBEsol shows no level of the defect's own for more electrons, so such a state isn't ruled out.", "A shallow level's depth isn't the hybrid's own, since the model takes its mass and permittivity from the study in r²SCAN. HSE06 often makes so wide a gap too narrow, by a few tenths of an eV or, in the widest, by over 2 eV, so levels may lie further from one edge or both than is given, and one just inside the true gap may be missed.", "The remaining notes are on the crystal's structure and ground state.", "The crystal lies 36 meV per atom above another structure of this formula, one from the Materials Project in space group P4_2/mnm."]}, "run_times": {"this_property": ["Our DFT code, r²SCAN single point (12 atoms, 96 k-points): 5 s on 4 vCPUs (AMD EPYC).", "Our DFT code, HSE06 single point (12 atoms, 108 k-points): 21 s on 16 vCPUs (AMD EPYC).", "Our DFT code, r²SCAN single point with band energies (12 atoms, 216 k-points, bands at 4 k-points): 8 s on 4 vCPUs (AMD EPYC).", "Our DFT code, r²SCAN DFPT Γ-point phonons, permittivity and Born charges with their ground state (12 atoms, 150 k-points, further k-points of its own for the field's response): 25 s on 16 vCPUs (AMD EPYC).", "pydefect, finite-size charge corrections, 27 runs: 2 to 4 s each on 4 vCPUs, summing to 72 s.", "Its runs, timed or not, include those on the perfect crystal, and the semilocal search for the defect's structures."]}}